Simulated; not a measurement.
{"formula": "RbTl(BH4)2", "space_group": "R-3m", "property": "relaxed structure and formation energy", "method": {"name": "r²SCAN", "program": "our DFT code", "known_error": "On compounds other than oxides and halides in our tests, it missed measured formation enthalpies by 0.06 eV per atom and volumes by 1.6% on average. Its competing phases and elements may have used any of our builds. Put on one zero, their energies agreed within 0.13 meV per atom in nine of ten, but about one magnetic run in fifty ended in another state."}, "notes": ["A learned potential took the relaxation's first steps, and DFT finished it. No distortion of lower symmetry was looked for, except any that an order of spins or orbitals brings, so the crystal may be unstable against one.", "The values with spin–orbit coupling rest on a further run, with no atom moved. All the others leave it out. In our tests on six compounds, our DFT code and VASP differed by 0.01 eV per atom on average in the coupling's effect on the formation energy.", "The hull is built from a list of measured and predicted phases of these elements, in the same method. Most of those were relaxed by a learned potential and then loosely by DFT, which in a few left the potential's cell as it was.", "Without spin–orbit coupling, which lowers free atoms of Tl, Pb, Bi and Po, the cohesive energy is too high.", "The formation energy leaves out zero-point energy, which matters with so much hydrogen.", "A label such as H1 counts that element's sites, in the structure's order.", "The formation energy is relative to bcc Rb, hcp Tl, α-rhombohedral B and H₂ molecules.", "Our list of phases has no other structure of this formula, so none was compared.", "The gap in r²SCAN is typically 20 to 30% too narrow, by our tests.", "With spin–orbit coupling a gap in r²SCAN is usually too narrow, so it needn't be nearer the real one than the gap without."], "values": {"formation_energy_eV_per_atom": -0.266, "energy_above_hull_meV_per_atom": 6, "cohesive_energy_eV_per_atom": 3.09, "band_gap_eV": 4.96, "gap_is_direct": false, "least_direct_gap_eV": 5.02, "density_g_per_cm3": 3.31, "volume_Å3_per_atom": 13.37, "magnetic_order": "none", "formation_energy_with_spin_orbit_eV_per_atom": -0.25, "band_gap_with_spin_orbit_eV": 4.57, "least_direct_gap_with_spin_orbit_eV": 4.57, "dimensions_of_bonding": 3, "is_polar": false, "nearest_neighbours_Å": {"B–H": 1.23, "Tl–H": 2.88, "Rb–H": 2.89}, "neighbours": {"Rb": "12 H (6 at 2.89 and 6 at 2.92 Å)", "Tl": "12 H at 2.88 Å", "B": "4 H at 1.23 Å", "H1": "1 B at 1.23 Å and 3 Rb at 2.92 Å", "H2": "1 B at 1.23 Å, 2 Tl at 2.88 Å and 1 Rb at 2.89 Å"}, "lowest_mixture_of_other_formulas": [{"formula": "RbBH4", "space_group": "P4_2/nmc", "share_of_atoms": 0.4, "formation_energy_eV_per_atom": -0.454, "structure_is_by_analogy": true}, {"formula": "H2", "share_of_atoms": 0.3}, {"formula": "Rb2B12H12", "space_group": "Fm-3", "share_of_atoms": 0.217, "formation_energy_eV_per_atom": -0.417, "structure_is_from": "the Materials Project"}, {"formula": "Tl", "share_of_atoms": 0.083}], "energy_above_that_mixture_meV_per_atom": 6}, "structure": {"cell": {"a": 4.903, "c": 23.119}, "sites": [["Rb", "3a", 0, 0, 0], ["Tl", "3b", 0, 0, 0.5], ["B", "6c", 0, 0, 0.2492], ["H", "6c", 0, 0, 0.3023], ["H", "18h", 0.136, 0.864, 0.7687]], "relaxed_in": "r²SCAN", "before_relaxation": {"source": "a calculated one, made by putting other elements into a structure from the Materials Project or the Crystallography Open Database and relaxing it with the learned potential PET-OMat", "space_group": "R-3m", "cell": {"a": 4.908, "c": 23.906}, "sites": [["Rb", "3a", 0, 0, 0], ["Tl", "3b", 0, 0, 0.5], ["B", "6c", 0, 0, 0.2487], ["H", "6c", 0, 0, 0.3002], ["H", "18h", 0.1368, 0.8632, 0.7686]]}}, "notes_on_the_results": {"notes": ["Through its 12 H, Tl shares edges with 6 Tl and 6 B. Through its 4 H, B shares edges with 3 Tl. That count leaves out Rb.", "No moments survive from a start with parallel spins.", "The band gap is indirect, from the zone-boundary point k = (0, 0, 1.5) to the zone-boundary point k = (0, 0.5, 1). The least direct gap lies at the zone-boundary point k = (0, 0, 1.5). Here k is in the reciprocal axes of the conventional cell."]}, "run_times": {"relaxation_and_ground_state": ["The learned potential PET-MAD, first guess at the structure, which DFT may not use (12 atoms): 17 s on 4 vCPUs (AMD EPYC).", "Our DFT code, r²SCAN single point, 2 runs (12 atoms): 6 s (32 k-points) and 7 s (64 k-points, spin-polarised) on 4 vCPUs (Intel Xeon).", "Our DFT code, r²SCAN relaxation (12 atoms, 64 k-points, 8 steps): 10 s on 4 vCPUs (Intel Xeon).", "Our DFT code, r²SCAN relaxation (12 atoms, 256 k-points, 2 steps): 6 s on 16 vCPUs (Intel Xeon).", "Our DFT code, r²SCAN single point with band energies, 2 runs (12 atoms, 64 k-points): 5 s (bands at 9 k-points) and 8 s (bands at 48 k-points) on 4 vCPUs (Intel Xeon).", "Our DFT code, r²SCAN+SOC single point with band energies (12 atoms, 32 k-points, bands at 8 k-points): 9 s on 4 vCPUs (Intel Xeon).", "Our DFT code, r²SCAN+SOC single point with band energies (12 atoms, 32 k-points, with a search for the band edges over many further k-points): 5 s on 16 vCPUs (Intel Xeon).", "Together these used 7.1 vCPU-minutes."]}}